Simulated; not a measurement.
{"formula": "ZnSc2O4", "space_group": "Fd-3m", "property": "self-trapping of a carrier as a small polaron", "of": {"carrier": "electron"}, "method": {"name": "r²SCAN supercell at one k-point, searched from several distortions in PBEsol, with the carrier's self-interaction avoided by taking its energy from an orbital of the distorted, neutral cell and its forces from a run with a twentieth of it", "program": "VASP 6.6.1, with our DFT code for the permittivities", "known_error": "In 34 cases in oxides and halides, of which only three were free holes, it agreed with measurement on whether a carrier traps itself."}, "notes": ["A starting distortion around a single atom was calculated for Sc and Zn, and for no other element.", "The remaining notes are on the crystal's structure and ground state.", "The gap in r²SCAN is typically 20 to 30% too narrow, by our tests."], "values": {"trapping_energy_eV": 0.0}, "structure": {"origin_choice": 2, "cell": {"a": 8.727}, "sites": [["Zn", "8a", 0.125, 0.125, 0.125], ["Sc", "16d", 0.5, 0.5, 0.5], ["O", "32e", 0.2587, 0.2587, 0.2587]], "relaxed_in": "r²SCAN", "starting_structure": "a calculated one from the Open Quantum Materials Database"}, "ground_state": {"method": "r²SCAN", "program": "our DFT code", "energy_above_hull_meV_per_atom": 41, "magnetic_order": "none"}, "notes_on_the_results": {"notes": ["The supercell has 84 atoms, and its images lie 10.7 Å apart. In that cell, at one mean-value k-point, away from Γ, VASP relaxed three starting distortions with PBEsol, in which none bound the electron, and then the likeliest of them with r²SCAN. In r²SCAN, at that k-point, the undistorted cell's lowest empty orbital is 64% on Sc, 24% on Zn and 12% on O, counting only what lies within spheres about the atoms, which would miss much of it if it is s-like.", "No self-trapped electron was found. From the likeliest starting structure it spread too far to count as localised in both functionals, even when the forces that it exerts on the atoms were artificially increased. So the trapping energy is given as 0. A large polaron, wider than the cell, isn't ruled out."]}, "run_times": {"this_property": ["Our DFT code, r²SCAN single point (14 atoms, 4×4×4 k-mesh): 3 s on 4 vCPUs (AMD EPYC 9R45).", "Our DFT code, r²SCAN DFPT Γ-point phonons, permittivity and Born charges with their ground state (14 atoms, 4×4×4 k-mesh, further k-points of its own for the field's response): 87 s on 4 vCPUs (Intel Xeon Platinum 8375C).", "pydefect, finite-size charge corrections: 3 s on 4 vCPUs (AMD EPYC)."]}}